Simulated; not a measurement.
{"formula": "Na3ReO5", "space_group": "P3_121", "property": "infrared spectrum", "method": {"name": "r²SCAN, from the harmonic vibrations at Γ and the Born charges", "program": "dft", "known_error": "In our tests of r²SCAN on 200 measured infrared and Raman lines of 41 crystals, half of the frequencies were within 1.6% and nine in ten within 7%, soft ones worst, but no intensity was compared with a measurement."}, "notes": ["By symmetry, the optical modes are 12A1, seen in Raman spectra alone; 14A2, seen in infrared spectra alone; and 26E, seen in both Raman and infrared spectra.", "Only a few kinds of bond are examined in naming a mode's motion, so it may also stretch others.", "The lines are at their harmonic, transverse frequencies. Stability away from Γ wasn't calculated. Intensities are areas, averaged over directions and for a mole of the formula as it's written. A relative one has the largest as 100, and is null where symmetry forbids the line. Brackets give the direction of the field that is absorbed. Only the main shares of the kinetic energy are given.", "The values leave out spin–orbit coupling.", "The remaining notes are on the crystal's structure and ground state.", "A measured crystal that otherwise matches it is reported with a distortion to a lower symmetry, which the calculated one lacks.", "The gap in r²SCAN is typically 20 to 30% too narrow, by our tests."], "structure": {"cell": {"a": 5.492, "c": 13.563}, "sites": [["Na", "3a", 0.2772, 0, "1/3"], ["Na", "6c", 0.0755, 0.3771, 0.9175], ["Re", "3b", 0.3773, 0, "5/6"], ["O", "3b", 0.7003, 0, "5/6"], ["O", "6c", 0.1605, 0.8372, 0.9405], ["O", "6c", 0.1675, 0.6609, 0.7705]], "relaxed_in": "r²SCAN", "starting_structure": "a measured one from the Crystallography Open Database"}, "values": {"infrared_active_lines": 40, "strongest_line_cm-1": 714, "its_intensity_km_per_mol": 1119, "total_intensity_km_per_mol": 4244, "highest_polar_longitudinal_frequency_cm-1": 894, "lines": [{"frequency_cm-1": 43, "symmetry": "A2 (∥ c)", "relative_intensity": 2, "raman_active": false, "kinetic_energy": "Re 54%, O 26%, Na 20%", "motion": "shifts ReO₅ groups"}, {"frequency_cm-1": 50, "symmetry": "E (⊥ c)", "relative_intensity": 0, "raman_active": true, "kinetic_energy": "Re 52%, O 28%, Na 20%", "motion": "shifts ReO₅ groups"}, {"frequency_cm-1": 64, "symmetry": "A1", "relative_intensity": null, "raman_active": true, "kinetic_energy": "Re 62%, O 26%", "motion": "shifts ReO₅ groups"}, {"frequency_cm-1": 76, "symmetry": "A2 (∥ c)", "relative_intensity": 1, "raman_active": false, "kinetic_energy": "Na 72%, O 22%"}, {"frequency_cm-1": 89, "symmetry": "E (⊥ c)", "relative_intensity": 0, "raman_active": true, "kinetic_energy": "Re 58%, O 25%, Na 17%", "motion": "shifts ReO₅ groups"}, {"frequency_cm-1": 94, "symmetry": "E (⊥ c)", "relative_intensity": 2, "raman_active": true, "kinetic_energy": "Na 54%, O 29%, Re 17%"}, {"frequency_cm-1": 111, "symmetry": "E (⊥ c)", "relative_intensity": 3, "raman_active": true, "kinetic_energy": "Na 64%, O 33%"}, {"frequency_cm-1": 120, "symmetry": "A2 (∥ c)", "relative_intensity": 0, "raman_active": false, "kinetic_energy": "Na 67%, O 33%"}, {"frequency_cm-1": 129, "symmetry": "E (⊥ c)", "relative_intensity": 13, "raman_active": true, "kinetic_energy": "Na 73%, O 21%"}, {"frequency_cm-1": 133, "symmetry": "A1", "relative_intensity": null, "raman_active": true, "kinetic_energy": "Na 69%, O 29%"}, {"frequency_cm-1": 143, "symmetry": "E (⊥ c)", "relative_intensity": 0, "raman_active": true, "kinetic_energy": "Na 67%, O 32%"}, {"frequency_cm-1": 153, "symmetry": "E (⊥ c)", "relative_intensity": 0, "raman_active": true, "kinetic_energy": "O 52%, Na 43%"}, {"frequency_cm-1": 154, "symmetry": "A1", "relative_intensity": null, "raman_active": true, "kinetic_energy": "O 66%, Na 33%"}, {"frequency_cm-1": 166, "symmetry": "E (⊥ c)", "relative_intensity": 0, "raman_active": true, "kinetic_energy": "O 80%, Na 16%", "motion": "bends ReO₅ groups"}, {"frequency_cm-1": 169, "symmetry": "A2 (∥ c)", "relative_intensity": 2, "raman_active": false, "kinetic_energy": "O 70%, Na 28%", "motion": "turns ReO₅ groups"}, {"frequency_cm-1": 173, "symmetry": "A1", "relative_intensity": null, "raman_active": true, "kinetic_energy": "O 72%, Na 22%"}, {"frequency_cm-1": 180, "symmetry": "A2 (∥ c)", "relative_intensity": 1, "raman_active": false, "kinetic_energy": "O 63%, Na 35%", "motion": "turns ReO₅ groups"}, {"frequency_cm-1": 182, "symmetry": "E (⊥ c)", "relative_intensity": 0, "raman_active": true, "kinetic_energy": "O 62%, Na 36%", "motion": "turns ReO₅ groups"}, {"frequency_cm-1": 191, "symmetry": "A1", "relative_intensity": null, "raman_active": true, "kinetic_energy": "Na 95%"}, {"frequency_cm-1": 195, "symmetry": "E (⊥ c)", "relative_intensity": 5, "raman_active": true, "kinetic_energy": "Na 68%, O 29%"}, {"frequency_cm-1": 200, "symmetry": "A2 (∥ c)", "relative_intensity": 5, "raman_active": false, "kinetic_energy": "Na 77%, Re 19%"}, {"frequency_cm-1": 226, "symmetry": "E (⊥ c)", "relative_intensity": 3, "raman_active": true, "kinetic_energy": "Na 73%, O 20%"}, {"frequency_cm-1": 228, "symmetry": "E (⊥ c)", "relative_intensity": 2, "raman_active": true, "kinetic_energy": "Na 75%, O 23%"}, {"frequency_cm-1": 229, "symmetry": "A2 (∥ c)", "relative_intensity": 4, "raman_active": false, "kinetic_energy": "Na 92%"}, {"frequency_cm-1": 229, "symmetry": "A1", "relative_intensity": null, "raman_active": true, "kinetic_energy": "Na 78%, O 19%"}, {"frequency_cm-1": 242, "symmetry": "E (⊥ c)", "relative_intensity": 5, "raman_active": true, "kinetic_energy": "Na 81%, O 16%"}, {"frequency_cm-1": 248, "symmetry": "A2 (∥ c)", "relative_intensity": 0, "raman_active": false, "kinetic_energy": "Na 79%, O 19%"}, {"frequency_cm-1": 250, "symmetry": "E (⊥ c)", "relative_intensity": 0, "raman_active": true, "kinetic_energy": "Na 80%, O 17%"}, {"frequency_cm-1": 259, "symmetry": "A1", "relative_intensity": null, "raman_active": true, "kinetic_energy": "Na 89%"}, {"frequency_cm-1": 259, "symmetry": "E (⊥ c)", "relative_intensity": 0, "raman_active": true, "kinetic_energy": "Na 85%"}, {"frequency_cm-1": 279, "symmetry": "A2 (∥ c)", "relative_intensity": 11, "raman_active": false, "kinetic_energy": "O 94%", "motion": "bends ReO₅ groups"}, {"frequency_cm-1": 297, "symmetry": "E (⊥ c)", "relative_intensity": 2, "raman_active": true, "kinetic_energy": "O 84%", "motion": "bends ReO₅ groups"}, {"frequency_cm-1": 330, "symmetry": "A2 (∥ c)", "relative_intensity": 9, "raman_active": false, "kinetic_energy": "O 76%, Re 22%", "motion": "bends ReO₅ groups"}, {"frequency_cm-1": 354, "symmetry": "E (⊥ c)", "relative_intensity": 15, "raman_active": true, "kinetic_energy": "O 81%, Re 16%", "motion": "bends ReO₅ groups"}, {"frequency_cm-1": 355, "symmetry": "E (⊥ c)", "relative_intensity": 19, "raman_active": true, "kinetic_energy": "O 79%, Re 17%", "motion": "bends ReO₅ groups"}, {"frequency_cm-1": 362, "symmetry": "A1", "relative_intensity": null, "raman_active": true, "kinetic_energy": "O 84%", "motion": "bends ReO₅ groups"}, {"frequency_cm-1": 405, "symmetry": "A2 (∥ c)", "relative_intensity": 9, "raman_active": false, "kinetic_energy": "O 86%", "motion": "bends ReO₅ groups"}, {"frequency_cm-1": 417, "symmetry": "E (⊥ c)", "relative_intensity": 6, "raman_active": true, "kinetic_energy": "O 92%", "motion": "bends ReO₅ groups"}, {"frequency_cm-1": 445, "symmetry": "A2 (∥ c)", "relative_intensity": 3, "raman_active": false, "kinetic_energy": "O 95%", "motion": "bends ReO₅ groups"}, {"frequency_cm-1": 454, "symmetry": "E (⊥ c)", "relative_intensity": 9, "raman_active": true, "kinetic_energy": "O 94%", "motion": "bends ReO₅ groups"}, {"frequency_cm-1": 521, "symmetry": "A1", "relative_intensity": null, "raman_active": true, "kinetic_energy": "O 99%", "motion": "bends ReO₅ groups"}, {"frequency_cm-1": 523, "symmetry": "E (⊥ c)", "relative_intensity": 0, "raman_active": true, "kinetic_energy": "O 99%", "motion": "bends ReO₅ groups"}, {"frequency_cm-1": 684, "symmetry": "A2 (∥ c)", "relative_intensity": 23, "raman_active": false, "kinetic_energy": "O 92%", "motion": "stretches Re–O antisymmetrically"}, {"frequency_cm-1": 685, "symmetry": "E (⊥ c)", "relative_intensity": 8, "raman_active": true, "kinetic_energy": "O 99%", "motion": "stretches Re–O antisymmetrically"}, {"frequency_cm-1": 698, "symmetry": "A1", "relative_intensity": null, "raman_active": true, "kinetic_energy": "O 100%", "motion": "stretches Re–O antisymmetrically"}, {"frequency_cm-1": 714, "symmetry": "E (⊥ c)", "relative_intensity": 100, "raman_active": true, "kinetic_energy": "O 92%", "motion": "stretches Re–O antisymmetrically"}, {"frequency_cm-1": 748, "symmetry": "A2 (∥ c)", "relative_intensity": 63, "raman_active": false, "kinetic_energy": "O 91%", "motion": "stretches Re–O antisymmetrically"}, {"frequency_cm-1": 795, "symmetry": "A1", "relative_intensity": null, "raman_active": true, "kinetic_energy": "O 90%", "motion": "stretches Re–O antisymmetrically"}, {"frequency_cm-1": 805, "symmetry": "E (⊥ c)", "relative_intensity": 42, "raman_active": true, "kinetic_energy": "O 89%", "motion": "stretches Re–O antisymmetrically"}, {"frequency_cm-1": 826, "symmetry": "E (⊥ c)", "relative_intensity": 7, "raman_active": true, "kinetic_energy": "O 89%", "motion": "stretches Re–O antisymmetrically"}, {"frequency_cm-1": 893, "symmetry": "E (⊥ c)", "relative_intensity": 0, "raman_active": true, "kinetic_energy": "O 100%", "motion": "stretches Re–O symmetrically"}, {"frequency_cm-1": 893, "symmetry": "A1", "relative_intensity": null, "raman_active": true, "kinetic_energy": "O 100%", "motion": "stretches Re–O symmetrically"}]}, "ground_state": {"method": "r²SCAN", "program": "dft", "energy_above_hull_meV_per_atom": 0, "magnetic_order": "none"}, "notes_on_the_results": {"notes": ["The Born charges, as means over directions and each element's atoms, are 1.14 for Na, 4.76 for Re and −1.64 for O. A line's dipole needn't follow from the mean Born charges, since their principal values run from 3.37 to 6.05 for Re and from −3.17 to −0.58 for O.", "The remaining notes are on the crystal's structure and ground state.", "The crystal's relaxation began in space group P3_1 with 27 atoms in the primitive cell, and ended within 0.03 Å of the higher symmetry of space group P3_121."]}, "run_times": {"this_property": ["r²SCAN DFPT Γ-point phonons, permittivity and Born charges with their ground state (27 atoms, 50 k-points, further k-points of its own for the field's response): 56 s on 16 vCPUs (AMD EPYC)."]}}